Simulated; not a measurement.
{"formula": "Pb2TeBr2", "space_group": "P-3m1", "property": "refractive index and optical absorption", "method": {"name": "r²SCAN with spin–orbit coupling, by independent particles, with the shift that would give HSE06's gap without the coupling, and without excitons, local fields or phonons", "program": "dft", "known_error": "In our tests it missed 15 measured gaps of compounds of Tl, Pb or Bi by 0.4 eV on average, mostly too low, and eight refractive indices were 4% too high."}, "notes": ["Each transition is smeared by 0.1 eV, which limits how well an onset is placed.", "Local fields would lower the index and the absorption most for light polarised perpendicular to its layers. In our tests on four layered semiconductors, that index less the one within the layers was 0.2 to 0.6 too high, so a large birefringence may be half the real one, and a small one many times too small or of the wrong sign.", "In our tests on five halides of Tl or Pb, HSE06's gap with the coupling was 0.4 to 1.0 eV narrower than the measured one.", "The remaining notes are on the crystal's structure and ground state.", "Without spin–orbit coupling, the gap in r²SCAN+rVV10 of a compound of Pb, Bi or Po can be far wider than the real one, as it is in PbTe and Bi₂Te₃.", "With spin–orbit coupling a gap in r²SCAN+rVV10 is usually too narrow, so it needn't be nearer the real one than the gap without."], "caution": "Some of these results are doubtful; see the notes after them.", "structure": {"cell": {"a": 4.526, "c": 9.794}, "sites": [["Pb", "2d", "1/3", "2/3", 0.1968], ["Te", "1a", 0, 0, 0], ["Br", "2d", "1/3", "2/3", 0.643]], "relaxed_in": "r²SCAN+rVV10", "starting_structure": "a calculated one, made by putting other elements into a structure from the Materials Project or the Crystallography Open Database and relaxing it with the learned potential PET-OMat"}, "values": {"refractive_index_at_long_wavelengths": 3.1, "electronic_permittivity": 9.58, "refractive_index_at_589_nm": 3.83, "refractive_index_at_589_nm_by_polarisation": {"across c": 3.95, "along c": 3.62}, "birefringence_at_long_wavelengths": 0.233, "birefringence_at_589_nm": 0.325, "abbe_number": null, "onset_of_direct_absorption_at_1_per_μm_eV": 1.45, "onset_above_band_gap_eV": 0.02, "onset_of_direct_absorption_at_10_per_μm_eV": 2.23, "direct_absorption_at_589_nm_per_μm": 8.8, "efficiency_of_an_ideal_solar_cell_0.5_μm_thick_by_direct_absorption_percent": 31.5}, "ground_state": {"method": "r²SCAN+rVV10", "program": "dft", "energy_above_hull_meV_per_atom": 38, "magnetic_order": "none"}, "notes_on_the_results": {"notes": ["Every transition is moved up by 0.21 eV, which without the coupling would make the least direct gap 2.24 eV, as in HSE06. The coupling narrows r²SCAN's least direct gap by 0.81 eV, to 1.22 eV, which the shift makes 1.43 eV. It narrows r²SCAN's band gap by 0.81 eV, and the same change turns the 2.24 eV in HSE06 into 1.43 eV.", "Some polarisation reaches 1 per μm at 1.43 eV, and at 2.21 eV all of them do, a spread of 0.78 eV. By axis, it is first reached at 1.43 eV across c and 2.21 eV along c.", "Up to 8 eV, the mean ε₂, smoothed by 0.1 eV, has peaks of 14 at 3.1 eV and 12 at 4.3 eV.", "Light of 589 nm lies above the direct gap, so the index there is the real part of a complex one, which we haven't tested and which can change fast with the wavelength. The mean index rises by 0.8998 from 656 to 486 nm, for an Abbe number of 3.2, which doesn't count, since the crystal absorbs at or near those wavelengths.", "Sunlight (AM1.5G) offers 31.6 mA/cm² above the band gap of 1.43 eV, of which a film 500 nm thick on a mirror, with no reflection at its front, absorbs 30.2. With only the radiative loss of a perfect absorber with that gap, a film's efficiency would be 31.5%.", "Without the coupling, by the same functional and shift, absorption would reach 1 per μm at 2.56 eV, which is 0.32 eV above its band gap of 2.24 eV; the spread between polarisations would be 0.18 eV; the index at 589 nm would be 3.34; a film's efficiency would be 11.8%."]}, "run_times": {"this_property": ["r²SCAN single point, 2 runs (5 atoms): 5 s (243 k-points) and 7 s (75 k-points) on 4 vCPUs (Intel Xeon).", "r²SCAN single point with band energies, 2 runs (5 atoms, 75 k-points): 7 s (bands at 76 k-points) and 7 s (bands at 5 k-points) on 4 vCPUs (Intel Xeon).", "HSE06 single point with band energies (5 atoms, 75 k-points, bands at 6 k-points): 23 s on 16 vCPUs (Intel Xeon).", "r²SCAN+SOC single point with band energies (5 atoms, 75 k-points, with a search for the band edges over many further k-points): 7 s on 16 vCPUs (Intel Xeon).", "r²SCAN+SOC single point with independent-particle optics (5 atoms, 72 k-points, 9,000-point k-mesh for the optics, 120 bands): 3.9 min on 16 vCPUs (Intel Xeon).", "r²SCAN single point with independent-particle optics (5 atoms, 72 k-points, 9,000-point k-mesh for the optics, 60 bands): 40 s on 16 vCPUs (Intel Xeon).", "r²SCAN single point with independent-particle optics (5 atoms, 108 k-points, 60 bands, k·p interpolation between the k-points): 41 s on 4 vCPUs (Intel Xeon).", "Together these used 85 vCPU-minutes."]}}